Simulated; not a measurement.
{"formula": "BaLaCrO4", "space_group": "I4mm", "property": "band gap and magnetic moments under pressure", "method": {"name": "r²SCAN+U (U = 1 eV on Cr), from cells of slightly less and more volume with the shape and atoms relaxed, at 0 K", "program": "dft", "known_error": "In our tests of r²SCAN on nine mostly stiff crystals without moments, the gap's dE/d ln V was on average 1.0 eV from the measured one and its dE/dP 7 meV per GPa, though a soft crystal's error per GPa can be many times that, and those tests say nothing of a magnet's slopes."}, "notes": ["The remaining notes are on the crystal's structure and ground state.", "In our tests on oxides, the gap in r²SCAN with a U missed measured ones by 0.5 eV on average, and was about as often too wide as too narrow.", "r²SCAN+U can choose the wrong magnetic order, or give one to a crystal that really has none."], "values": {"gap_slope_with_pressure_meV_per_GPa": -33.3, "gap_slope_with_log_volume_eV": 4.79, "least_direct_gap_slope_with_log_volume_eV": 3.81, "log_moment_slope_with_log_volume": 0.24, "hydrostatic_bulk_modulus_GPa": 144}, "structure": {"cell": {"a": 3.934, "c": 12.773}, "sites": [["Ba", "2a", 0, 0, 0], ["La", "2a", 0, 0, 0.2829], ["Cr", "2a", 0, 0, 0.645], ["O", "2a", 0, 0, 0.4738], ["O", "2a", 0, 0, 0.8008], ["O", "4b", 0, 0.5, 0.1547]], "relaxed_in": "r²SCAN+U (U = 1 eV on Cr)", "starting_structure": "a calculated one from the Alexandria database"}, "ground_state": {"method": "r²SCAN+U", "program": "dft", "energy_above_hull_meV_per_atom": 6, "band_gap_eV": 2.58, "magnetic_order": "antiferromagnetic"}, "notes_on_the_results": {"notes": ["With 2% less and more volume (steps of 0.02 in ln V), and the shape and atoms relaxed, in the same magnetic order, the pressure changes by +3.01 and −2.74 GPa, which is a bulk modulus of 144 GPa. Each 1% of volume changes a by 0.33% and c by 0.34%.", "The r²SCAN+U gap changes by −97 meV when squeezed and by +94 meV when stretched, so dE/d ln V is 4.79 eV and dE/dP is −33.3 meV per GPa.", "The least direct gap changes by −78 meV when squeezed and by +74 meV when stretched, so its dE/d ln V is 3.81 eV and its dE/dP is −26.5 meV per GPa.", "The integral of the spin density's size, which is 0.44 μB per atom, changes by −0.48% when squeezed and by +0.48% when stretched, so d ln m/d ln V is 0.24."]}, "run_times": {"this_property": ["r²SCAN+U relaxation in a fixed cell, 6 runs (14 atoms, 200 k-points, spin-polarised): from 22 s (3 steps) to 34 s (5 steps) on 16 vCPUs (AMD EPYC), summing to 2.9 min.", "r²SCAN+U single point with band energies, 3 runs (14 atoms, 200 k-points, spin-polarised): from 17 s (bands at 35 k-points) to 28 s (bands at 47 k-points) on 16 vCPUs (AMD EPYC), summing to 64 s.", "Together these used 63 vCPU-minutes."]}}